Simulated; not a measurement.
{"formula": "NbOICl2", "space_group": "C2", "property": "effective masses", "method": {"name": "r²SCAN+rVV10 without spin–orbit coupling or phonons, as the bare bands' conductivity masses, averaged over each edge's carriers at 300 K", "program": "The DFT code and BoltzTraP2 26.3.1"}, "notes": ["A carrier's mass is the harmonic mean over directions.", "The distance to the next band is the least at one k-point, among the states within 0.1 eV of the edge.", "Spin–orbit coupling on its heavy atoms can change the masses markedly.", "Coordinates of k are in the reciprocal axes of the conventional cell.", "The remaining notes are on the crystal's structure and ground state.", "The gap of a halide in r²SCAN+rVV10 is typically 25 to 35% too narrow, by our tests."], "caution": "Some of these results are doubtful; see the notes after them.", "values": {"electron_mass_mₑ": 6.1, "electron_masses_by_direction_mₑ": {"at 7° from c": 3.9, "along b": 6.4, "at 7° from the normal to the bc plane": 13}, "electron_density_of_states_mass_mₑ": 7.8, "effective_density_of_conduction_states_at_300_K_per_cm3": 5.4e+20, "conduction_bottom_at": "near k = (1, 0.11, 0)", "distance_to_the_next_conduction_band_eV": 0.04, "hole_mass_mₑ": 3.0, "hole_masses_by_direction_mₑ": {"along b": 1.3, "at 19° from the normal to the ab plane": 7.6, "at 19° from a": 9.4}, "hole_density_of_states_mass_mₑ": 3.6, "effective_density_of_valence_states_at_300_K_per_cm3": 1.7e+20, "valence_top_at": "zone-boundary point k = (1, 0, 0)", "distance_to_the_next_valence_band_eV": 0.12}, "structure": {"cell": {"a": 13.025, "b": 3.875, "c": 11.368, "beta": 116.31}, "sites": [["Nb", "4c", 0.1145, 0, 0.183], ["O", "4c", 0.1032, 0.5372, 0.1702], ["I", "4c", 0.0968, 0.0426, 0.4061], ["Cl", "4c", 0.1011, 0.0499, 0.9522], ["Cl", "4c", 0.1905, 0.5442, 0.7378]], "relaxed_in": "r²SCAN+rVV10", "starting_structure": "a calculated one from the Open Quantum Materials Database"}, "ground_state": {"method": "r²SCAN+rVV10", "program": "dft", "energy_above_hull_meV_per_atom": 0, "magnetic_order": "none"}, "notes_on_the_results": {"on_the_method": {"known_error": "We have no test on bands as narrow as its electrons', whose masses depend strongly on the functional, and whose real carriers often hop as small polarons, while in our tests the holes' masses of nine semiconductors were 13% off HSE06's."}}, "run_times": {"this_property": ["r²SCAN+rVV10 single point with band energies, 5 runs (10 atoms, 36 k-points): from 8 s (bands at 64 k-points) to 39 s (bands at 320 k-points) on 16 vCPUs (Intel Xeon), summing to 1.9 min.", "r²SCAN+rVV10 single point with band energies (10 atoms, 36 k-points, bands at 1 k-point): 10 s on 4 vCPUs (Intel Xeon).", "BoltzTraP2, band interpolation and Boltzmann transport (10 atoms, 6 bands, 574 irreducible k-points): 5 s on 4 vCPUs (AMD EPYC).", "Together these used 31 vCPU-minutes."]}}